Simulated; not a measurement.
{"formula": "Y2Co2SiC", "space_group": "Immm", "property": "magnetic ordering temperature, exchange couplings and magnons", "method": {"name": "r²SCAN linear response, with a classical Monte Carlo", "program": "The DFT code and UppASD 6.0.2"}, "notes": ["The spins are turned slightly, with all the electrons free to relax, and the energy is mapped on E = −Σ J e·e over pairs of unit vectors, so a positive J favours parallel spins.", "The Curie–Weiss temperature is much rougher than an ordering temperature, and can have the wrong sign where couplings compete.", "A coupling's neighbours are the number of such pairs that an atom of its first site has, on average.", "The remaining notes are on the crystal's structure and ground state.", "r²SCAN can give a metal moments that are too large, or that the real one lacks, and can choose the wrong order."], "caution": "Some of these results are doubtful; see the notes after them.", "structure": {"cell": {"a": 3.781, "b": 6.089, "c": 8.601}, "sites": [["Y", "4i", 0, 0, 0.3074], ["Co", "4g", 0, 0.2085, 0], ["Si", "2b", 0, 0.5, 0.5], ["C", "2d", 0.5, 0, 0.5]], "relaxed_in": "r²SCAN", "starting_structure": "a calculated one, made by putting other elements into a structure from the Materials Project or the Crystallography Open Database and relaxing it with the learned potential PET-OMat"}, "values": {"neel_temperature_K": 348, "mean_field_temperature_K": 534, "curie_weiss_temperature_K": -26, "model_keeps_the_order": true, "magnon_bandwidth_meV": 512, "fastest_magnon_speed_km_per_s": 170, "mean_spins_with_what_they_induce_μB": {"Co": 0.72}, "chief_couplings": [{"pair": "Co–Co", "distance_Å": 2.54, "neighbours": 1, "spins": "opposed", "J_meV": -14.8}, {"pair": "Co–Co", "distance_Å": 3.55, "neighbours": 1, "spins": "parallel", "J_meV": 24.6}, {"pair": "Co–Co", "distance_Å": 3.78, "neighbours": 2, "spins": "opposed", "J_meV": -16.4}, {"pair": "Co–Co", "distance_Å": 4.55, "neighbours": 2, "spins": "parallel", "J_meV": 17.9}, {"pair": "Co–Co", "distance_Å": 5.19, "neighbours": 1, "spins": "opposed", "J_meV": -5.8}, {"pair": "Co–Co", "distance_Å": 5.19, "neighbours": 1, "spins": "opposed", "J_meV": -4.0}, {"pair": "Co–Co", "distance_Å": 5.6, "neighbours": 4, "spins": "opposed", "J_meV": -1.7}, {"pair": "Co–Co", "distance_Å": 5.6, "neighbours": 4, "spins": "parallel", "J_meV": -0.9}, {"pair": "Co–Co", "distance_Å": 6.09, "neighbours": 2, "spins": "opposed", "J_meV": 3.6}, {"pair": "Co–Co", "distance_Å": 7.17, "neighbours": 4, "spins": "parallel", "J_meV": 4.5}]}, "ground_state": {"method": "r²SCAN", "program": "dft", "energy_above_hull_meV_per_atom": 0, "magnetic_order": "antiferromagnetic"}, "notes_on_the_results": {"notes": ["The state that began with all its spins parallel has moments of quite other sizes, and lies 34 meV per spin above this order in r²SCAN, which is far less than in the model. So its spins don't follow the model, and none of these values can be relied on.", "In this calculation it is a metal.", "All of one atom's couplings add up to: Co +137 meV. In such a sum each counts as positive where it favours this order. The model fades them out between 12 and 24 Å, and each sum is of the faded ones, though the chief couplings are given whole. In the model, parallel spins lie 72 meV per spin above this order, with the structure held.", "In the model this order is stable against every small turn, so no spiral, canting or other order lies lower. But the DFT code, with all the couplings that its k-mesh gives and none faded out, warned that the order is unstable. So it is doubtful that the order holds, though the model keeps it.", "In one direction its order has next to no stiffness, since its layers or chains are hardly coupled or since couplings cancel, and a lone layer or chain of such spins never quite orders. So the Monte Carlo's figure is only an estimate: the temperature at which the order spreads across the finite sample that was simulated, or across one of its layers. Whether and where the real crystal orders would depend on its anisotropy and on quantum fluctuations, which are left out.", "The magnons are from linear spin-wave theory without anisotropy. The long waves' speed in the slowest direction couldn't be settled. The higher magnons would be broadened by the electrons' spin flips. The model holds these small moments at a fixed size, so its magnons may be far off.", "The response is on a k-mesh of 567 points, with a smearing of 0.1 eV.", "Moments this small change their size as they turn, which the model leaves out, so the temperatures may be wrong by a factor of two or more.", "A metal's distant couplings converge slowly. In our test on 142 metals of up to 16 atoms, by the force theorem, a k-mesh 1.5 times as fine, with the couplings faded out by 36 Å, changed the mean-field temperature by a median 1%. It changed those stiffnesses and magnon speeds that we would give as values by a median 3%, and one in ten by over 14%, and it reversed the order's stability against small turns in 9 of the metals."]}, "run_times": {"this_property": ["r²SCAN single point (12 atoms, 100 k-points, spin-polarised, light settings): 17 s on 4 vCPUs (AMD EPYC).", "r²SCAN single point with exchange couplings (12 atoms, 567 k-points, spin-polarised): 12 min on 16 vCPUs (Intel Xeon).", "UppASD, classical Heisenberg Monte Carlo temperature scan with the model's ground state and spin waves (4 spins and 2,356 couplings per cell, supercells of some thousands of spins): 11 min on 2 vCPUs (Intel Xeon).", "Together these used 3.7 vCPU-hours."]}}